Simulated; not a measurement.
{"formula": "MgSnSb2", "space_group": "I-42d", "property": "point defect", "of": {"defect": "Mg on Sn's site"}, "method": {"name": "HSE06 supercell at one k-point, with the atoms held where r²SCAN+rVV10 left them after a search in PBEsol, and corrected for its size", "program": "VASP 6.6.1, with our DFT code for the band gap and the permittivities, and pydefect 0.10.1 for the correction", "known_error": "This sort of defect wasn't checked systematically, but donors' levels deeper than 0.1 eV were 0.3 eV from measured ones on average, and anion vacancies' 0.5 eV."}, "notes": ["Charges from 0 to −2 were calculated, in a supercell of 48 atoms whose images lie 12.2 Å apart. There, at one mean-value k-point, away from Γ, VASP relaxed eight defect structures with PBEsol, and then, with r²SCAN+rVV10, the best at each charge that the defect held. A relaxation stops, often at its first step in the second functional, once it is predicted to gain under 4 meV more in the first or 8 meV in the second, and that gain is counted. One that runs out of steps may have up to 50 meV left. The size correction (after Kumagai and Oba) uses a static permittivity of 13.3 to 14.1 by axis.", "This Mg has no valence electron left to give once the defect's charge is −2, so at 0 the further holes are on the host's atoms. Only the nearest neighbours are listed, so longer bonds may be left out.", "The remaining notes are on the crystal's structure and ground state.", "Without spin–orbit coupling, a narrow gap in r²SCAN+rVV10 of a compound of Sb, Te, Hg or Tl can be too wide as well as too narrow.", "With spin–orbit coupling a gap in r²SCAN+rVV10 is usually too narrow, so it needn't be nearer the real one than the gap without."], "caution": "Some of these results are doubtful; see the notes after them.", "values": {"host_band_gap_eV": 1.02, "stable_charges": [0, -1, -2], "further_charges_may_be_stable": true, "transition_levels": [{"charges": "0/-1", "above_valence_band_eV": null, "below_conduction_band_eV": null}, {"charges": "-1/-2", "above_valence_band_eV": null, "below_conduction_band_eV": null}]}, "structure": {"cell": {"a": 6.538, "c": 12.842}, "sites": [["Mg", "4a", 0, 0, 0], ["Sn", "4b", 0, 0, 0.5], ["Sb", "8d", 0.249, 0.25, 0.125]], "relaxed_in": "r²SCAN+rVV10", "starting_structure": "a calculated one, made by putting other elements into a structure from the Materials Project or the Crystallography Open Database and relaxing it with the learned potential PET-OMat"}, "ground_state": {"method": "r²SCAN+rVV10", "program": "our DFT code", "energy_above_hull_meV_per_atom": 22, "magnetic_order": "none"}, "notes_on_the_results": {"notes": ["VASP then ran HSE06 on three of the defect's structures and on the perfect cell, with the atoms held. Those are the states that were stable in r²SCAN or might become so, and the hybrid hasn't tested any other charge. The valence-band top is the perfect cell's highest level, moved by r²SCAN's step from its k-point to the true top, and the gap of 1.0 eV is HSE06's by our DFT code. These values leave out spin–orbit coupling, which narrows the ground state's gap by 0.18 eV.", "A carrier is widely spread in the hybrid. In so small a cell its exchange with itself and the size correction then make its level too deep, so that isn't settled. In our tests such acceptors came out 0.15 to 0.35 eV deeper than measured.", "As the Fermi level rises through the gap, the defect's charge goes from 0 to −1, then −2. (0/−1) isn't settled, and came out 0.12 eV above the valence-band top and 0.91 eV below the conduction-band bottom. (−1/−2) isn't settled, and came out 0.39 eV above the valence-band top and 0.63 eV below the conduction-band bottom. No positive state was found to be stable in the gap.", "Counting from the valence-band top, the study from r²SCAN+rVV10's energies, in the same gap, has (0/−1) not settled; (−1/−2) at 0.28 eV.", "At a charge of −2, it has 4 Sb at 2.77 Å, where Sn had 4 Sb at 2.82 Å. At a charge of −1, with one unpaired electron and 33% of the atoms' spin on two Sb, it has 4 Sb at 2.76 to 2.81 Å, where Sn had 4 Sb at 2.82 Å. At a charge of 0, it has 4 Sb at 2.75 to 2.84 Å, where Sn had 4 Sb at 2.82 Å.", "At a charge of 0 and −1 a carrier has a wide orbital, which in so small a cell gains up to 0.08 eV too much by exchange with itself, so it may be bound that much less.", "No run was made at a positive charge, since the search stops where PBEsol shows no level of the defect's own for more holes, so such a state isn't ruled out."]}, "run_times": {"this_property": ["Our DFT code, r²SCAN single point, 2 runs (8 atoms): 6 s (32 k-points) and 10 s (147 k-points) on 4 vCPUs.", "Our DFT code, r²SCAN single point with band energies, 3 runs (8 atoms, 75 k-points): from 5 s (bands at 4 k-points) to 23 s (bands at 61 k-points) on 4 vCPUs, summing to 37 s.", "Our DFT code, HSE06 single point with band energies (8 atoms, 75 k-points, bands at 2 k-points): 45 s on 16 vCPUs (AMD EPYC).", "Our DFT code, r²SCAN DFPT Γ-point phonons, permittivity and Born charges with their ground state (8 atoms, 75 k-points, further k-points of its own for the field's response): 1.9 min on 4 vCPUs (AMD EPYC 9R45).", "pydefect, finite-size charge corrections, 9 runs: 2 to 3 s each on 4 vCPUs, summing to 22 s.", "Its runs, timed or not, include those on the perfect crystal, and the semilocal search for the defect's structures."]}}